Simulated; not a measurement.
{"formula": "La2AgCuO2S2", "space_group": "P-4m2", "property": "elastic stiffness", "method": {"name": "r²SCAN, from the stresses under small strains with the atoms relaxed, at 0 K", "program": "dft", "known_error": "In our tests of r²SCAN on semiconductors and insulators without moments, the bulk modulus was typically 6% from the measured one (167 crystals), and the shear modulus 4%, mostly too high (57)."}, "notes": ["The remaining notes are on the crystal's structure and ground state.", "r²SCAN binds monovalent Cu in oxides too weakly against divalent Cu and the metal, by about 0.1 eV for each Cu atom in our test against measurement. So it makes Cu₂O unstable against CuO and Cu, though the real one is stable.", "r²SCAN puts Cu's and Ag's filled d levels too high, so such a compound's gap is typically 0.6 to 1.1 eV too narrow, and can close."], "caution": "Some of these results are doubtful; see the notes after them.", "values": {"bulk_modulus_GPa": null, "shear_modulus_GPa": null, "young_modulus_GPa": null, "poisson_ratio": null, "elastically_stable": null, "elastic_constants_GPa": null, "density_g_per_cm3": 6.32}, "structure": {"cell": {"a": 4.03, "c": 8.827}, "sites": [["Ag", "1a", 0, 0, 0], ["La", "2g", 0, 0.5, 0.3586], ["Cu", "1b", 0.5, 0.5, 0], ["O", "1c", 0.5, 0.5, 0.5], ["O", "1d", 0, 0, 0.5], ["S", "2g", 0, 0.5, 0.8224]], "relaxed_in": "r²SCAN", "starting_structure": "a calculated one from the Open Quantum Materials Database"}, "ground_state": {"method": "r²SCAN", "program": "dft", "energy_above_hull_meV_per_atom": 33, "magnetic_order": "none"}, "notes_on_the_results": {"notes": ["A strain of about 1% moves atoms by up to 0.41 Å, and that cell ends about 10 meV per atom below the relaxed crystal. So the crystal is unstable, or only a small barrier keeps it from a lower structure, and there are no reliable elastic constants. Atoms of the site Cu move furthest, one of them roughly along [20−1], under the strain ε₂ = +1%, ε₅ = −1.5% (x along a and y in the plane of a and b).", "A linear fit to the stresses all the same gives, in GPa, C₁₁ = 173, C₁₂ = 54.2, C₁₃ = 58.5, C₃₃ = 104, C₄₄ = −102, C₆₆ = 45.0 (atoms relaxed under strains of about 1%, x along a and y in the plane of a and b). By those the crystal would be mechanically unstable, but such a fit can't show that it is. These numbers may be far off, and don't count as results.", "That fit includes the lower structure's stress, so its numbers aren't this crystal's."]}, "run_times": {"this_property": ["r²SCAN relaxation in a fixed cell for the elastic constants, 2 runs (8 atoms, 128 k-points): 23 s (8 steps) and 32 s (9 steps) on 16 vCPUs (AMD EPYC).", "r²SCAN relaxation in a fixed cell for the elastic constants, 2 runs (8 atoms, 128 k-points, 4 steps): 25 s each on 4 vCPUs (AMD EPYC).", "Together these used 18 vCPU-minutes."]}}